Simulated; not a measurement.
{"formula": "GeTe", "space_group": "R3m", "property": "a dopant's or impurity's charge states, levels and formation energy", "of": {"defect": "Zr on Ge's site"}, "series": ["Guests on Ge's site in GeTe (R3m)", "Zr on Ge's site in different crystals"], "results": {"r²SCAN+rVV10": {"method": {"name": "r²SCAN+rVV10 supercell at one k-point, searched from several starting structures in PBEsol, corrected for its size, and set against HSE06's band edges, with the energies of the states that are stable or nearly so from a larger supercell of 100 atoms at four k-points", "program": "VASP 6.6.1 for the supercells and the alignment of the band edges, and our DFT code for the host's permittivities, gap in HSE06 and competing phases, with our own scripts for the search, the relaxations and the size correction", "known_error": "As it's run here, against 33 measured levels of 4d and 5d metals on a site (21 in Si or Ge), this method was 0.18 eV off on average, or 14% of the gap (35% at worst), and mostly too high, where guessing mid-gap is 26% off. Any that it didn't find in the gap (5) count as at its edge. That passed our mark. For impurities of all sorts it missed our pass mark in Ge, since it lacked over a fifth of the levels and it often mistook the change from one guest to another: 29 levels were 24% of the gap off on average, and mostly too high. The tests of the method as it's run here weren't blind: the calculation, and our rules for which values count, were refined after results on those cases had been seen, though nothing was fitted to them. Formation energies were checked only for 8 interstitial 3d metals in Si, and were 0.43 eV (16%) from measured ones on average, and mostly too low.", "formation_energies": "They are VASP's, all lowered by 0.01 eV, which is our DFT code's difference from it on single points at a charge of +2, each with its own elements. That is because VASP's PAW files here are lighter."}, "values": {"host_band_gap_in_HSE06_eV": 0.72, "stable_charges": null, "transition_levels": [{"charges": "+2/+1", "above_valence_band_eV": null, "below_conduction_band_eV": null}, {"charges": "+1/0", "above_valence_band_eV": null, "below_conduction_band_eV": null}], "formation_energy_with_fermi_level_at_valence_band_top_eV": {"+2": 1.32, "+1": null, "0": null}, "formation_energy_with_fermi_level_in_mid_gap_eV": null, "growth_for_these_energies": {"favours_the_defect": "most", "chemical_potentials_from_elements_at_0_K_eV": {"Zr": -3.28, "Ge": 0.0}, "in_equilibrium_with": ["elemental Ge", "solid ZrGeTe₄ from the Materials Project"]}, "unpaired_electrons": {"+2": 0, "+1": 1}}, "bader_charges": {"method": "Bader's partition of r²SCAN+rVV10's density in our DFT code, on VASP's structures and spins, in units of e. They are usually much smaller than formal charges.", "by_the_cell's_charge": {"+2": {"guest": 1.76, "atom_that_it_replaces": 0.39, "nearest_neighbours": [{"element": "Te", "count": 6, "mean_charge": -0.53, "in_the_perfect_crystal": -0.39}]}, "+1": {"guest": 1.58, "atom_that_it_replaces": 0.39, "nearest_neighbours": [{"element": "Ge", "count": 3, "mean_charge": 0.19, "in_the_perfect_crystal": 0.39}, {"element": "Te", "count": 4, "mean_charge": -0.54, "in_the_perfect_crystal": -0.39}]}}}, "second_code": {"method": "Our DFT code repeated the stable states in r²SCAN+rVV10 as single points on VASP's structures and spins, with its own PAW files and its own energies of the elements. It then searched each for a lower electronic state, with the spin free and the atoms held. The structures, the band edges, any change in a larger supercell and any hydrogen-like estimate are taken from the first calculation, so those aren't checked.", "search_by_charge": {"+2": "It found no state more than 0.05 eV lower.", "+1": "It found no state more than 0.05 eV lower."}}}, "HSE06": {"method": {"name": "HSE06 supercell at one k-point, with the atoms relaxed from where r²SCAN+rVV10 left them after a search in PBEsol, and corrected for its size, with r²SCAN+rVV10's changes of energy in a larger supercell of 100 atoms at four k-points", "program": "Our DFT code, after the semilocal runs in VASP 6.6.1, with our own scripts for the search, the relaxations and the size correction", "known_error": "As it's run here, against 33 measured levels of 4d and 5d metals on a site (21 in Si or Ge), this method was 0.12 eV off on average, or 10% of the gap (32% at worst), and mostly too high, where guessing mid-gap is 26% off. Any that it didn't find in the gap (6) count as at its edge. That passed our mark. For impurities of all sorts it missed our pass mark in Ge, since it lacked over a fifth of the levels and it often mistook the change from one guest to another: 30 levels were 24% of the gap off on average, and mostly too high. The tests of the method as it's run here weren't blind: the calculation, and our rules for which values count, were refined after results on those cases had been seen, though nothing was fitted to them."}, "values": {"host_band_gap_eV": 0.72, "stable_charges": null, "transition_levels": [{"charges": "+2/+1", "above_valence_band_eV": null, "below_conduction_band_eV": null}, {"charges": "+1/0", "above_valence_band_eV": null, "below_conduction_band_eV": null}]}}, "DD-RSH-CAM": {"method": {"name": "DD-RSH-CAM supercell at one k-point, with the atoms relaxed from where r²SCAN+rVV10 left them after a search in PBEsol, and corrected for its size, with r²SCAN+rVV10's changes of energy in a larger supercell of 100 atoms at four k-points", "program": "Our DFT code, after the semilocal runs in VASP 6.6.1, with our own scripts for the search, the relaxations and the size correction", "known_error": "As it's run here, against 31 measured levels of 4d and 5d metals on a site (21 in Si or Ge), this method was 0.17 eV off on average, or 13% of the gap (32% at worst), and mostly too high, where guessing mid-gap is 25% off. Any that it didn't find in the gap (6) count as at its edge. That passed our mark. It gave no value for 2 more. For impurities of all sorts it missed our pass mark in Ge, since it lacked over a fifth of the levels and it often mistook the change from one guest to another: 30 levels were 23% of the gap off on average, and mostly too high. The tests of the method as it's run here weren't blind: the calculation, and our rules for which values count, were refined after results on those cases had been seen, though nothing was fitted to them."}, "values": {"host_band_gap_eV": 0.54, "stable_charges": null, "transition_levels": [{"charges": "+2/+1", "above_valence_band_eV": null, "below_conduction_band_eV": null}, {"charges": "+1/0", "above_valence_band_eV": null, "below_conduction_band_eV": null}]}}}, "agreement": "No functional gave this defect settled charges or levels, so there are none to compare.", "explaining_quantities": {"about": "These are for the first supercell, and the charges that came out stable, except those whose energy is only an estimate. Each functional relaxes from the last one's structure, and stops once it's predicted to gain under 8 meV more (16 in r²SCAN, after its first step), so distances may be a few hundredths of an Å off its own minimum, or still the last one's. One k-point can split bonds that should be equal, by as much as 6% for a soft centre in a narrow gap, and so a splitting of that size doesn't show a real distortion. A guest's move off its site may be false too. Orbitals are Kohn–Sham ones at the supercell's one k-point, which misses the band edges, and count from that functional's own valence-band top with no correction for the cell's charge, so they aren't transition levels. The nearest atoms needn't all be bonded.", "host_band_edges_on_r²SCAN+rVV10's_structure_with_the_mean_potentials_aligned": {"r²SCAN+rVV10": {"valence_band_top_eV": 0.0, "conduction_band_bottom_eV": 0.52}, "HSE06": {"valence_band_top_eV": -0.11, "conduction_band_bottom_eV": 0.61}}, "host_static_permittivity_in_r²SCAN_principal_values": [39.2, 105.8, 105.8], "r²SCAN+rVV10": {"moments_and_shares": "within VASP's atomic spheres", "nearest_atoms_of_the_replaced_atom_Å": {"Te": [2.8, 2.86, 2.86, 3.17, 3.18, 3.23]}, "by_charge": {"+2": {"is_settled": false, "nearest_atoms_Å": {"Te": [2.93, 2.94, 2.95, 2.95, 2.95, 2.99]}, "guest_off_its_site_Å": 0.43, "largest_move_of_a_host_atom_Å": 0.24, "the_cell's_moment_μB": 0, "highest_filled_orbital": {"eV": -0.52, "percent_on_the_guest": 4}, "lowest_empty_orbital": {"eV": 0.69, "percent_on_the_guest": 59}}, "+1": {"is_settled": false, "nearest_atoms_Å": {"Te": [2.79, 2.86, 2.86, 2.88], "Ge": [2.82, 2.84, 2.84]}, "guest_off_its_site_Å": 2.7, "largest_move_of_a_host_atom_Å": 0.38, "the_cell's_moment_μB": 1, "moment_on_the_guest_μB": 0.26, "highest_filled_orbital": {"eV": 0.2, "percent_on_the_guest": 28}, "lowest_empty_orbital": {"eV": 0.46, "percent_on_the_guest": 23}}}}, "HSE06": {"moments_and_shares": "Hirshfeld's and Voronoi's, in our DFT code", "nearest_atoms_of_the_replaced_atom_Å": {"Te": [2.8, 2.86, 2.86, 3.18, 3.18, 3.23]}, "by_charge": {"+2": {"is_settled": false, "nearest_atoms_Å": {"Te": [2.91, 2.92, 2.92, 2.93, 2.93, 2.97]}, "guest_off_its_site_Å": 0.44, "largest_move_of_a_host_atom_Å": 0.26, "the_cell's_moment_μB": 0, "highest_filled_orbital": {"eV": -0.59, "percent_on_the_guest": 2}, "lowest_empty_orbital": {"eV": 0.99, "percent_on_the_guest": 34}}}}, "DD-RSH-CAM": {"moments_and_shares": "Hirshfeld's and Voronoi's, in our DFT code", "nearest_atoms_of_the_replaced_atom_Å": {"Te": [2.81, 2.87, 2.87, 3.17, 3.17, 3.22]}, "by_charge": {"+2": {"is_settled": false, "nearest_atoms_Å": {"Te": [2.92, 2.92, 2.92, 2.93, 2.94, 2.97]}, "guest_off_its_site_Å": 0.41, "largest_move_of_a_host_atom_Å": 0.25, "the_cell's_moment_μB": 0, "highest_filled_orbital": {"eV": -0.58, "percent_on_the_guest": 3}, "lowest_empty_orbital": {"eV": 0.77, "percent_on_the_guest": 35}}}}}, "structure": {"host": {"relaxed_in": "r²SCAN+rVV10", "relaxed_by": "our DFT code", "cell": {"a": 4.171, "c": 10.808}, "sites": [["Ge", "3a", 0, 0, 0], ["Te", "3a", 0, 0, 0.4678]], "starting_structure": "a calculated one from the Materials Project"}, "defect_in_r²SCAN+rVV10": {"supercell_vectors_Å": [[0.0, 0.0, -10.808], [10.428, 6.021, -3.603], [0.0, -12.042, -3.603]], "the_16_nearest_atoms_from_the_guest_by_charge_Å": {"+2, not settled": [["Te", 2.07, 1.2, -1.7], ["Te", -0.02, -2.43, -1.66], ["Te", -2.12, 1.21, -1.66], ["Te", 2.04, -1.16, 1.79], ["Te", 0.02, 2.35, 1.79], ["Te", -2.02, -1.16, 1.87], ["Ge", 2.03, -1.23, -3.2], ["Ge", -0.06, 2.39, -3.19], ["Ge", -2.14, -1.23, -3.23], ["Ge", 4.16, 0.0, 0.41], ["Ge", 2.08, 3.61, 0.41], ["Ge", 2.03, -3.65, 0.41], ["Ge", -2.15, 3.59, 0.42], ["Ge", -2.11, -3.63, 0.42], ["Ge", -4.21, 0.0, 0.43], ["Ge", 2.05, 1.18, 4.07]], "+1, not settled": [["Te", -0.08, -0.05, 2.79], ["Ge", 2.33, 1.34, 0.86], ["Ge", -0.05, -2.7, 0.87], ["Ge", -2.37, 1.31, 0.87], ["Te", 0.02, 2.56, -1.27], ["Te", 2.23, -1.27, -1.27], ["Te", -2.26, -1.3, -1.23], ["Ge", 4.02, -2.4, 0.78], ["Ge", -0.06, 4.69, 0.79], ["Ge", -4.09, -2.36, 0.77], ["Te", -2.11, 3.59, 2.37], ["Te", 2.05, -3.62, 2.37], ["Te", 4.16, -0.01, 2.39], ["Te", 2.07, 3.61, 2.39], ["Te", -2.1, -3.62, 2.41], ["Te", -4.19, -0.01, 2.41]]}}}, "notes": {"on all the methods": ["Charges from +2 to 0 were calculated, in a supercell of 50 atoms whose images lie 10.8 Å apart. There, at one mean-value k-point, away from Γ, VASP relaxed 49 defect structures with PBEsol, and then, with r²SCAN+rVV10, the best at each charge that the defect held. A relaxation stops, often at its first step in the second functional, once it is predicted to gain under 4 meV more in the first or 8 meV in the second (16 after its first step), and that gain is counted. One that runs out of steps may have up to 50 meV left. The size correction (after Kumagai and Oba) uses a static permittivity of 39 to 106 by axis. Of the structures in PBEsol, 28 began from random distortions, at charges of +2, +1 and 0. Where PBEsol left other forms near the best there, the lowest few were relaxed in r²SCAN+rVV10 too. Last, two in PBEsol began from the best structure of a nearby charge. That stage, with its finds carried to nearby charges, lowered the first supercell's own state by 0.11 eV at +1 and 0.57 eV at 0.", "Only the nearest neighbours are listed, so longer bonds may be left out.", "Every value leaves out spin–orbit coupling, which in r²SCAN+rVV10 narrows the host's gap by 0.10 eV (20%).", "The host was relaxed with its symmetry kept. On a coarser k-mesh that both codes took, VASP's gap with the supercell's PAW files differs from our DFT code's in HSE06 by −0.020 eV (−2.7%), and in DD-RSH-CAM by +0.030 eV (+5.5%).", "DD-RSH-CAM's share of exact exchange comes from the electronic permittivity in r²SCAN, and wasn't made self-consistent. Fitted to the screening in the random-phase approximation on r²SCAN's bands, its inverse range is 1.21 Å⁻¹.", "The search can still miss a lower structure. In 91 settled defects of a random sample, twelve further random starting structures at each charge that they held lowered the least energy at some Fermi level by over 0.1 eV in 11, in r²SCAN's first supercell. The median of those falls was 0.4 eV (17% of the gap), and the largest 1.9 eV. Counting unstable charges too, 27 of 424 states fell by over 0.1 eV. This record's values include no such further random structures.", "At a charge of +1, the stage with random starts replaced the search's earlier state, for a gain of under 0.5 eV. That earlier state didn't go on to any larger supercell or hybrid, where it could be the lower. ", "To scale any error here, 0.1 eV is 14% of this crystal's gap in HSE06. The tests and other runs of ours that the methods' notes cite mostly used earlier builds of the programs."], "on r²SCAN+rVV10": ["Aligned by the mean electrostatic potential, HSE06's valence-band top lies 0.11 eV below r²SCAN+rVV10's, and its conduction-band bottom 0.09 eV above r²SCAN+rVV10's, whose gap is 0.52 eV with the supercell's settings. Unless it is said below, a deep level stays put while those edges move, so its depth changes by that edge's shift.", "With r²SCAN+rVV10, VASP also relaxed the states that are stable or nearly so in a larger supercell, of 100 atoms whose images lie 14.0 Å apart, and corrected them likewise. That changed their energies by −0.21 eV at +2 and +0.35 eV at 0. In that cell they and the perfect crystal were last relaxed with four k-points in place of one, which by itself changed their energies by up to 0.08 eV, except that a state with a trapped or a widely spread carrier kept one, and takes that change from a state without it. One k-point had distorted the perfect crystal there, by 0.06 Å (root mean square), which the four undid. The first supercell keeps such a distortion, of 0.04 Å in r²SCAN+rVV10, so its structures are less sure. One more state was run in that cell, but at a charge of +1, a carrier that was held in the first cell didn't stay localised there by our test, which can be too strict, so its energy is less sure. The results include those changes, while the structures are the first cell's. Any other charge takes the change of the nearest one that was repeated. Counting from the valence-band top, the first cell alone gave (+2/+1) at 0.41 eV; (+1/0) at 0.64 eV. Not all of that is settled. A still larger cell might move (+2/+1) and the formation energy by up to as much again, either way.", "It isn't known whether the defect can turn negative.", "At a charge of +2, it has 6 Te at 2.93 to 2.99 Å, where Ge had 6 Te at 2.81 to 3.23 Å, and lies 0.4 Å off the site. At a charge of +1, with one unpaired electron and 38% of the atoms' spin on one Zr, it has 4 Te at 2.79 to 2.88 Å and 3 Ge at 2.84 Å, where Ge had 6 Te at 2.81 to 3.23 Å (of which 3 Te are now 5.27 to 5.31 Å away), and lies 2.7 Å off the site.", "Where Zr has a partly filled d or f shell, its levels are less sure, since r²SCAN misplaces such a shell.", "These further numbers aren't settled. By r²SCAN+rVV10's own states, at +2, +1 and 0, (+1/0) lies 0.20 eV inside the conduction band. A carrier in a wide orbital is counted from its band edge there, and moves with it from r²SCAN to HSE06. The energy of so spread an electron depends on the cell. At its one k-point, the perfect crystal's lowest empty level lies 0.34 eV above the conduction-band bottom.", "At a charge of +1 the larger supercell gave no usable energy for its lowest state, so that charge's energy and levels aren't settled. That charge may be the lowest in mid-gap, so the energy there isn't settled.", "These numbers aren't settled, and are only for information. The charges that came out stable are +2, +1 and 0. With the Fermi level at the valence-band top, the formation energy came out at 2.02 eV at a charge of +1 and 2.73 eV or less at 0. A bound isn't a run's energy, but that of the next charge with a weakly bound carrier added. Counted from the valence-band top, the runs put the level (+2/+1) at 0.69 eV. In mid-gap the formation energy came out at 2.04 eV.", "The chemical potentials rest on energies at 0 K in r²SCAN+rVV10, by our DFT code, of the elements, the host and any competing phases, each relaxed within its symmetry and searched for lower magnetic states in small cells. Those phases were picked from lists of known and predicted crystals by earlier calculations and learned potentials' estimates, so one may have been missed. Unmeasured cells that seem to be only the host with a little of the guest weren't counted.", "At a charge of +1 it has moved so far that it is really an interstitial beside a vacancy."], "on HSE06": ["Our DFT code then relaxed the perfect cell and four of the defect's structures in HSE06, on the same lattice but without dispersion forces. The perfect cell's atoms moved by up to 0.01 Å, which gained 0.01 eV, and the defect's structures were given the same moves beforehand. The valence-band top and the gap of 0.72 eV are HSE06's by our DFT code for the crystal's own cell, whose atoms were relaxed likewise, but on a k-mesh and with its symmetry kept. That hardly changed the gap.", "The study in r²SCAN has these doubts. At a charge of +1 the larger supercell gave no usable energy for its lowest state, so that charge's energy and levels aren't settled. That charge may be the lowest in mid-gap, so the energy there isn't settled. The hybrid started only from its structures, so a level beside a charge of +1 isn't settled here either.", "At each structure's end our DFT code searched for a lower electronic state, with the net spin free. The atoms were held in that search, so it can miss a state that is lower only once they have moved. For the states that count it found none more than 0.03 eV lower.", "With r²SCAN+rVV10, VASP also relaxed the states that are stable or nearly so in a larger supercell, of 100 atoms whose images lie 14.0 Å apart, and corrected them likewise. That changed their energies by −0.21 eV at +2 and +0.35 eV at 0. In that cell they and the perfect crystal were last relaxed with four k-points in place of one, which by itself changed their energies by up to 0.08 eV, except that a state with a trapped or a widely spread carrier kept one, and takes that change from a state without it. One k-point had distorted the perfect crystal there, by 0.06 Å (root mean square), which the four undid. The first supercell keeps such a distortion, of 0.04 Å in r²SCAN+rVV10, so its structures are less sure. One more state was run in that cell, but at a charge of +1, a carrier that was held in the first cell didn't stay localised there by our test, which can be too strict, so its energy is less sure. HSE06 wasn't run in that cell, and its energies at those charges are given the same changes. A still larger cell might move a level by up to as much again, either way. Any other charge takes the change of the nearest one that was repeated.", "As the Fermi level rises through the gap, the defect's charge seems to go from +2 to +1, then 0. (+2/+1) is shallow: no deeper state of its electron was found, and a hydrogen-like model with a calculated band mass of 0.19 free-electron masses binds it by under 0.01 eV. (+1/0) is shallow: no deeper state of its electron was found, and a hydrogen-like model with a calculated band mass of 0.19 free-electron masses binds it by under 0.01 eV. No negative state was found to be stable in the gap.", "Counting from the valence-band top, the study from r²SCAN+rVV10's energies, in the same gap, has (+2/+1) at 0.69 eV; (+1/0) not settled. Not all of that study's levels are settled.", "At a charge of +2, it has 6 Te at 2.91 to 2.97 Å, where Ge had 6 Te at 2.81 to 3.24 Å, and lies 0.4 Å off the site.", "At a charge of 0 it can rearrange, but the best such structure that was found misses being stable by 0.05 eV where it comes nearest: it has 4 Te at 2.74 to 2.91 Å and 3 Ge at 2.78 to 2.80 Å, where Ge had 6 Te at 2.81 to 3.24 Å (of which 3 Te are now 5.37 to 5.41 Å away), and lies 2.8 Å off the site.", "The defect's own relaxation in HSE06 gained 0.03 eV at +2, 0.03 eV at +1 and 0.04 eV at 0.", "Where Zr has a partly filled d or f shell, its levels are less sure, since its starting structures and spins come from semilocal functionals, and a hybrid too can misplace such a shell. No run was made at a negative charge, since the search stops where PBEsol shows no level of the defect's own for more electrons, so such a state isn't ruled out."], "on DD-RSH-CAM": ["Our DFT code then relaxed the perfect cell and four of the defect's structures in DD-RSH-CAM, on the same lattice but without dispersion forces. The perfect cell's atoms moved by up to 0.01 Å, which gained 0.01 eV, and the defect's structures were given the same moves beforehand. The valence-band top and the gap of 0.54 eV are DD-RSH-CAM's by our DFT code for the crystal's own cell, whose atoms were relaxed likewise, but on a k-mesh and with its symmetry kept. That narrowed the gap by 0.01 eV. DD-RSH-CAM's share of exact exchange falls from 100% at short range to 3% at long range, which is the inverse of the crystal's electronic permittivity, and is half way between at 0.4 Å.", "The study in r²SCAN has these doubts. At a charge of +1 the larger supercell gave no usable energy for its lowest state, so that charge's energy and levels aren't settled. That charge may be the lowest in mid-gap, so the energy there isn't settled. The hybrid started only from its structures, so a level beside a charge of +1 isn't settled here either.", "At each structure's end our DFT code searched for a lower electronic state, with the net spin free. The atoms were held in that search, so it can miss a state that is lower only once they have moved. For the states that count it found none more than 0.03 eV lower.", "With r²SCAN+rVV10, VASP also relaxed the states that are stable or nearly so in a larger supercell, of 100 atoms whose images lie 14.0 Å apart, and corrected them likewise. That changed their energies by −0.21 eV at +2 and +0.35 eV at 0. In that cell they and the perfect crystal were last relaxed with four k-points in place of one, which by itself changed their energies by up to 0.08 eV, except that a state with a trapped or a widely spread carrier kept one, and takes that change from a state without it. One k-point had distorted the perfect crystal there, by 0.06 Å (root mean square), which the four undid. The first supercell keeps such a distortion, of 0.04 Å in r²SCAN+rVV10, so its structures are less sure. One more state was run in that cell, but at a charge of +1, a carrier that was held in the first cell didn't stay localised there by our test, which can be too strict, so its energy is less sure. DD-RSH-CAM wasn't run in that cell, and its energies at those charges are given the same changes. A still larger cell might move a level by up to as much again, either way. Any other charge takes the change of the nearest one that was repeated.", "As the Fermi level rises through the gap, the defect's charge seems to go from +2 to +1, then 0. (+2/+1) is shallow: no deeper state of its electron was found, and a hydrogen-like model with a calculated band mass of 0.19 free-electron masses binds it by under 0.01 eV. (+1/0) is shallow: no deeper state of its electron was found, and a hydrogen-like model with a calculated band mass of 0.19 free-electron masses binds it by under 0.01 eV. No negative state was found to be stable in the gap.", "Counting from the valence-band top, the study from r²SCAN+rVV10's energies, in HSE06's gap of 0.7 eV, has (+2/+1) at 0.69 eV; (+1/0) not settled. That puts (+2/+1) 0.03 eV below HSE06's conduction-band bottom. Not all of that study's levels are settled.", "At a charge of +2, it has 6 Te at 2.92 to 2.97 Å, where Ge had 6 Te at 2.82 to 3.22 Å, and lies 0.4 Å off the site.", "At a charge of 0 it can rearrange, but the best such structure that was found misses being stable by 0.15 eV where it comes nearest: it has 4 Te at 2.75 to 2.90 Å and 3 Ge at 2.79 Å, where Ge had 6 Te at 2.82 to 3.22 Å (of which 3 Te are now 5.36 to 5.40 Å away), and lies 2.8 Å off the site.", "The defect's own relaxation in DD-RSH-CAM gained 0.02 eV at +2, 0.03 eV at +1 and 0.03 eV at 0.", "Where Zr has a partly filled d or f shell, its levels are less sure, since its starting structures and spins come from semilocal functionals, and a hybrid too can misplace such a shell. No run was made at a negative charge, since the search stops where PBEsol shows no level of the defect's own for more electrons, so such a state isn't ruled out."]}, "run_times": ["HSE06 single point, with a search for lower states, in our DFT code (50 atoms): 167 s on 8 vCPUs (AMD EPYC).", "HSE06 relaxation, with a search for lower states, in our DFT code, 5 runs (50 atoms): 144 to 3,042 s each on 8 vCPUs (AMD EPYC, Intel Xeon).", "HSE06 band edges of the host in our DFT code (2 atoms): 6 s on 16 vCPUs (AMD EPYC).", "HSE06 relaxation of the host's own cell in our DFT code (2 atoms): 12 s on 8 vCPUs (AMD EPYC).", "HSE06 band edges of the host in our DFT code (2 atoms): 37 s on 8 vCPUs (Intel Xeon).", "DD-RSH-CAM single point, with a search for lower states, in our DFT code (50 atoms): 220 s on 8 vCPUs (AMD EPYC).", "DD-RSH-CAM relaxation, with a search for lower states, in our DFT code, 5 runs (50 atoms): 124 to 1,378 s each on 8 vCPUs (AMD EPYC, Intel Xeon).", "DD-RSH-CAM band edges of the host in our DFT code (2 atoms): 9 s on 16 vCPUs (AMD EPYC).", "DD-RSH-CAM relaxation of the host's own cell in our DFT code (2 atoms): 9 s on 8 vCPUs (AMD EPYC).", "DD-RSH-CAM band edges of the host in our DFT code (2 atoms): 42 s on 8 vCPUs (Intel Xeon).", "HSE06 single point of a reference in our DFT code, 2 runs (2 atoms): 16 to 18 s each on 8 vCPUs (AMD EPYC).", "r²SCAN+rVV10 single point, with a search for lower states, in our DFT code, 3 runs (50 atoms): 53 to 236 s each on 8 vCPUs (AMD EPYC, Intel Xeon).", "r²SCAN+rVV10 single point of a reference in our DFT code, 2 runs (2 atoms): 5 to 8 s each on 8 vCPUs (AMD EPYC, Intel Xeon).", "G₀W₀ of the host in our DFT code (2 atoms): 43 s on 16 vCPUs (Intel Xeon).", "G₀W₀ of a doped supercell in our DFT code (50 atoms): 498 s on 16 vCPUs (Intel Xeon)."]}